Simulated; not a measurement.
{"formula": "Ca5Ag4", "space_group": "P2_1/c", "property": "plasma frequency and Fermi velocity", "method": {"name": "r²SCAN", "program": "The DFT code and BoltzTraP2 26.3.1", "known_error": "In our tests on 28 metals, its plasma frequencies missed the measured ones by 13% in the median and were mostly too high, most of all in the magnets Fe and FeSn, at 1.7 and 2.6 times the measured."}, "notes": ["BoltzTraP2 interpolated the bands from 14278 irreducible k-points. The sums over the Fermi surface are at 300 K, without spin–orbit coupling. The plasma frequency is Drude's, unscreened. All electrons are taken to have one mean free path λ, which isn't calculated. Correlations that make electrons heavier are left out."], "structure": {"cell": {"a": 8.202, "b": 8.195, "c": 7.908, "beta": 108.66}, "sites": [["Ca", "2a", 0, 0, 0], ["Ca", "4e", 0.258, 0.1735, 0.7506], ["Ca", "4e", 0.3066, 0.6761, 0.9279], ["Ag", "4e", 0.01, 0.6246, 0.1246], ["Ag", "4e", 0.4203, 0.0311, 0.1339]], "relaxed_in": "r²SCAN", "starting_structure": "a calculated one from the Open Quantum Materials Database"}, "values": {"plasma_frequency_eV": 3.12, "rms_fermi_velocity_1e5_m_per_s": 4.35, "resistivity_times_mean_free_path_1e-16_ohm_m2": 23.5, "lowest_plasma_frequency_eV": 2.96, "highest_plasma_frequency_eV": 3.25, "resistivity_times_mean_free_path_along_best_axis_1e-16_ohm_m2": 22.5, "resistivity_times_mean_free_path_along_worst_axis_1e-16_ohm_m2": 25.1}, "ground_state": {"method": "r²SCAN", "program": "dft", "energy_above_hull_meV_per_atom": 12, "magnetic_order": "none"}, "notes_on_the_results": {"notes": ["The plasma frequency is 3.25 eV along b, 3.14 at 14° from [10−1] and 2.96 at 16° from [101], with a root mean square of 3.12. On their own k-mesh, these sums have 0.55 states per eV and atom at the Fermi level.", "The resistivity times λ is 22.5 × 10⁻¹⁶ Ω m² along b, 23.0 at 2° from [10−1] and 25.1 along [101], with a harmonic mean of 23.5."]}, "run_times": {"this_property": ["r²SCAN single point with band energies, 39 runs (18 atoms, 90 k-points): from 18 s (bands at 52 k-points) to 2.5 min (bands at 840 k-points) on 16 vCPUs, summing to 57 min.", "BoltzTraP2, band interpolation and Boltzmann transport, 5 runs (18 atoms, 10 bands): from 2 s (125 irreducible k-points) to 26 s (2,316 irreducible k-points) on 4 vCPUs (AMD EPYC), summing to 39 s.", "BoltzTraP2, band interpolation and Boltzmann transport, 2 runs (18 atoms, 10 bands): 1.8 min (6,511 irreducible k-points) and 11 min (14,278 irreducible k-points) on 32 vCPUs.", "Together these used 22 vCPU-hours."]}}